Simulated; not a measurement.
{"what": "The passage of one He atom from the gas through monolayer 1H-MoS₂ with Re in place of one Mo.", "series": ["Gases through monolayer 1H-MoS₂ with Re in place of one Mo (the gas changes)", "He through openings in monolayer 1H-MoS₂ (the opening changes)"], "method": "Plane-wave PAW DFT in VASP 6.6.1, with Gaussian smearing of 0.01 eV, and a correction of the energy for the cell's dipole. Structures, and every value that names no other method, are from r²SCAN+rVV10 on Γ alone, at its own lattice constant. Structures, paths and vibrations are on quicker settings (450 eV, coarser grids and softer datasets), and the values under energies are single points at 500 eV. At each minimum and top the next lower total moment was tried too. So was the next higher, if the free guest and the empty sheet have that much, if moments were opposed, or if the gap for turning a spin was under 1.2 eV. Where a low-lying state had two or more unpaired electrons on separate atoms, one start with those opposed was tried as well. The values of HSE06+D3(BJ), rev-vdW-DF2, RPBE+D3(0) are single points at those structures, from r²SCAN+rVV10's lowest spin state and any of another total within 0.4 eV, and not their own minima or saddles. HSE06's coarse exchange grid moves a helium atom's energy with its place, so each of its values counts from the lone atom at that same place. D3 is added by the library dftd3, with no three-body term. Each value under energies includes the change that r²SCAN+rVV10 gave on a shifted 2×2 k-mesh. The periodic cell is neutral, with one guest, and the sheet free-standing, with no substrate or field. Spin is collinear, with no spin–orbit coupling. Energies are static, with no zero-point or thermal terms, except where they say so.", "search": "The learned potential PET-MAD-S 1.6 proposed the structures. It relaxed the gas from 36 random places and turns within the sheet, each at a fixed height and within 2.0 Å of the defect's middle, and from ten above it. From 6 of the lowest of those in which the gas and the sheet stayed whole, it pulled the gas out to both sides, which gave 6 whole ways through. r²SCAN+rVV10 followed the lowest from end to end, by our own optimiser: each image was relaxed across the path, with a spring to its proposed place, and the saddles of any highest humps were then converged with no spring. A saddle's order was tested only in the gas's own vibrations. Minima were relaxed in r²SCAN+rVV10 with every atom free and the cell fixed. No way was tried on which the gas comes out in pieces or changes atoms with the sheet, and reactions weren't searched for, so a lower route or minimum may exist.", "lab_check": "This kind missed four of its five marks against measurements, in r²SCAN+rVV10, one of them only for want of two rates. The barriers out of bilayer silica's cage for Ar, Kr and Xe are 1% under, 11% over and 22% over those that we infer from release temperatures on Ru (Zhong et al., Adv. Funct. Mater. 29, 1806583), so their rise from Ar to Xe is 57% too steep. Ten wells on graphene are 19% deeper in all than values scaled from graphite's, and neon's twice as deep. Three wells' heights are within 4%. Of twelve measured limits on rates through perfect sheets, ten are met, and for two we have no rate. We found no measured barrier for a known vacancy, boundary or hole, so those are unchecked.", "known_errors": "The search can miss a lower path or minimum. Eight random cases were searched again, harder and from another seed: seven gave the same within 2 meV, and one a top 16% higher. In cells 1.8 times as large, three cases on graphene and h-BN had tops and wells within 7%. The other functionals are at the main one's lattice constant, so part of their spread is strain. In graphene and h-BN, RPBE gains about 0.8 eV for each Å by which the sheet's bonds lengthen in all, which can be most of a low barrier, and rev-vdW-DF2 a third of that. On the chalcogenides that turns the relaxations' noise into up to 0.01 eV, or all of helium's well. ", "definitions": "Energies count from the free, relaxed gas and the empty sheet, unless they say otherwise. The path runs from above the sheet to below it. A height is that of the gas's centre of mass over the sheet's middle plane, as that lies about the opening. A well is a minimum in which the gas is whole, and none of its atoms lies within 1.2 times their covalent radii's sum of one of the sheet's. A minimum that fails that test counts as bonded, but for a noble gas's. The energy that is simply called the well's is that of the lowest before the path's first hump, or where the faces are alike, of any deeper one after its last, whose mirror image would come first. One within the opening is any between the first and last humps, and can lie outside the sheet. The contacts are the shortest, and the tightest for the atoms' covalent radii, and needn't be whole shells. An element's widening is the mean move, away from the gas and within the sheet's plane, of its atom that is nearest to the gas and any up to 0.3 Å further.", "empty_sheet": {"cell": "Mo26S54Re1", "lattice_constant_A": 3.176, "faces_are_alike": true, "widest_straight_channel_radius_to_the_nuclei_A": 1.83, "cell_moment_muB": {"r²SCAN+rVV10": 1.0, "HSE06+D3(BJ)": 1.0, "rev-vdW-DF2": 1.0, "RPBE+D3(0)": 1.0}, "gap_between_the_cells_levels_at_Γ_eV": {"r²SCAN+rVV10": 0.19, "HSE06+D3(BJ)": 0.44}, "about": "It was relaxed from the lowest form that an earlier search, in our DFT code, had found from starts near the plain cut. One whose atoms have hopped to other sites could be lower.", "largest_move_as_the_opening_relaxed_A": 0.02}, "free_gas": {"moment_muB": 0}, "energies": {"top_over_the_free_gas_eV": {"r²SCAN+rVV10": 4.66, "HSE06+D3(BJ)": 4.58, "rev-vdW-DF2": 4.67, "RPBE+D3(0)": 4.82}, "well_over_the_free_gas_eV": {"r²SCAN+rVV10": -0.01, "HSE06+D3(BJ)": -0.026, "rev-vdW-DF2": -0.016, "RPBE+D3(0)": -0.022}, "well_within_the_opening_over_the_free_gas_eV": {"r²SCAN+rVV10": 4.42, "HSE06+D3(BJ)": 4.31, "rev-vdW-DF2": 4.5, "RPBE+D3(0)": 4.63}, "top_over_the_well_eV": {"r²SCAN+rVV10": 4.67, "HSE06+D3(BJ)": 4.61, "rev-vdW-DF2": 4.69, "RPBE+D3(0)": 4.84}, "top_over_the_well_within_the_opening_eV": {"r²SCAN+rVV10": 0.24, "HSE06+D3(BJ)": 0.276, "rev-vdW-DF2": 0.176, "RPBE+D3(0)": 0.188}}, "agreement": {"top_over_the_free_gas": "The 4 functionals span 0.24 eV (5% of r²SCAN+rVV10's value), and agree on the sign.", "well_over_the_free_gas": "The 4 functionals span 0.016 eV (160% of r²SCAN+rVV10's value), and agree on the sign."}, "the_gas's_vibrations_per_cm": {"about": "Harmonic, with the sheet held still, and negative where imaginary. Those under about 100 are within the noise.", "at_the_top": [675, 932], "along_the_path": 217}, "what_zero_point_energy_would_add_to_the_top_eV": 0.1, "rates": {"about": "Passages a second through one opening, from the gas at 1 bar, by harmonic transition-state theory with no tunnelling: the prefactor times exp(−top/kT). The prefactor has the ideal gas's free energy, and its vibrations and zero-point energy, free and at the top, with the sheet held still and soft or imaginary modes taken as at least 50 cm⁻¹. It counts one saddle, however many alike there are, and assumes that the opening is empty, so it's rough, by a factor of ten or more. A method whose rate would exceed that at which the gas arrives at the channel is left out.", "at_25_C": {"the_gas's_entropy_J_per_mol_K": 126, "log10_of_arrivals_per_s": 8.9, "log10_of_the_prefactor_per_s": 5.6, "log10_of_the_rate_per_s": {"r²SCAN+rVV10": -73.1, "HSE06+D3(BJ)": -71.8, "rev-vdW-DF2": -73.3, "RPBE+D3(0)": -75.8}, "spread_in_decades": 4.1}, "at_400_C": {"the_gas's_entropy_J_per_mol_K": 143, "log10_of_arrivals_per_s": 8.7, "log10_of_the_prefactor_per_s": 6.2, "log10_of_the_rate_per_s": {"r²SCAN+rVV10": -28.7, "HSE06+D3(BJ)": -28.1, "rev-vdW-DF2": -28.8, "RPBE+D3(0)": -29.9}, "spread_in_decades": 1.8}}, "well_before_the_top": {"height_A": 4.78, "from_the_axis_A": 1.83, "closest_contacts_A": ["He to S 3.70", "He to S 3.71", "He to S 3.74"], "bader_charge_e": 0.0, "largest_move_of_a_sheet_atom_A": 0.0, "cell_moment_muB": {"r²SCAN+rVV10": 1.0, "HSE06+D3(BJ)": 1.0, "rev-vdW-DF2": 1.0, "RPBE+D3(0)": 1.0}, "gap_between_the_cells_levels_at_Γ_eV": {"r²SCAN+rVV10": 0.19, "HSE06+D3(BJ)": 0.44}}, "well_within_the_opening": {"height_A": 0.0, "from_the_axis_A": 2.05, "closest_contacts_A": ["He to Mo 1.80", "He to Mo 2.06"], "bader_charge_e": -0.08, "widening_A": {"Mo": 0.19}, "largest_move_of_a_sheet_atom_A": 0.3, "cell_moment_muB": {"r²SCAN+rVV10": 1.0, "HSE06+D3(BJ)": 1.0, "rev-vdW-DF2": 1.0, "RPBE+D3(0)": 1.0}, "gap_between_the_cells_levels_at_Γ_eV": {"r²SCAN+rVV10": 0.59, "HSE06+D3(BJ)": 1.22}}, "top_of_the_path": {"height_A": 0.73, "from_the_axis_A": 2.01, "closest_contacts_A": ["He to Mo 1.88", "He to Mo 2.18"], "bader_charge_e": -0.1, "widening_A": {"Mo": 0.15}, "largest_move_of_a_sheet_atom_A": 0.29, "cell_moment_muB": {"r²SCAN+rVV10": 1.0, "HSE06+D3(BJ)": 1.0, "rev-vdW-DF2": 1.0, "RPBE+D3(0)": 1.0}, "gap_between_the_cells_levels_at_Γ_eV": {"r²SCAN+rVV10": 0.51, "HSE06+D3(BJ)": 1.1}, "energy_of_deforming_the_sheet_alone_eV": 0.98}, "path": {"about": "In r²SCAN+rVV10 on the quicker settings and the coarser mesh, with the smearing's entropy. Here energies count from the first image, in which the gas is already near the sheet, at about -0.01 eV from the free gas. The images include the saddles that were climbed. The others are only roughly relaxed, on springs, and can lie a few per cent over those. Of two humps that mirror each other only one was climbed. ", "images_height_A": [4.54, 4.01, 3.51, 3.0, 2.48, 1.97, 1.47, 0.73, -0.01, -0.51, -0.98, -1.48, -1.99, -2.49, -3.01, -3.52, -4.02, -4.54], "images_eV": [0.0, 0.03, 0.16, 0.52, 1.22, 2.34, 3.71, 4.79, 4.56, 4.73, 4.64, 3.69, 2.32, 1.2, 0.51, 0.16, 0.03, 0.0], "images_cell_moment_muB": [1.0, 1.0, 1.0, 1.0, 1.0, 1.0, 1.0, 1.0, 1.0, 1.0, 1.0, 1.0, 1.0, 1.0, 1.0, 1.0, 1.0, 1.0], "saddles": [{"height_A": 0.73, "eV": 4.79}]}, "structures": {"about": "Cartesian positions in Å, from r²SCAN+rVV10, of the guest and then of 24 of the sheet's atoms about its way.", "cell": [[14.29, 8.25, 0.0], [-14.29, 8.25, 0.0], [0.0, 0.0, 17.0]], "empty": ["Mo 3.18 0.01 0.00", "S -3.18 1.84 1.56", "S -3.18 1.84 -1.56", "Re 0.00 0.00 0.00", "S 1.57 -0.91 1.54", "S 1.57 -0.91 -1.54", "Mo -1.60 2.75 0.00", "S 0.00 1.82 1.54", "S 0.00 1.82 -1.54", "Mo 1.60 2.75 0.00", "S 3.18 1.84 1.56", "S 3.18 1.84 -1.56", "Mo 0.00 -5.51 0.00", "Mo -1.58 -2.76 0.00", "S 0.00 -3.68 1.56", "S 0.00 -3.68 -1.56", "Mo 1.58 -2.76 0.00", "S 3.17 -3.67 1.56", "S 3.17 -3.67 -1.56", "S -3.17 -3.67 1.56", "S -3.17 -3.67 -1.56", "Mo -3.18 0.01 0.00", "S -1.57 -0.91 1.54", "S -1.57 -0.91 -1.54"], "well_before_the_top": ["He -0.04 -1.83 4.78", "Mo 3.18 0.01 0.00", "S -3.18 1.84 1.56", "S -3.18 1.84 -1.56", "Re 0.00 0.00 0.00", "S 1.57 -0.91 1.54", "S 1.57 -0.91 -1.54", "Mo -1.60 2.75 0.00", "S 0.00 1.82 1.54", "S 0.00 1.82 -1.54", "Mo 1.60 2.75 0.00", "S 3.18 1.84 1.56", "S 3.18 1.84 -1.56", "Mo 0.00 -5.51 0.00", "Mo -1.58 -2.76 0.00", "S 0.00 -3.68 1.56", "S 0.00 -3.68 -1.56", "Mo 1.58 -2.76 0.00", "S 3.17 -3.67 1.56", "S 3.17 -3.67 -1.56", "S -3.17 -3.67 1.56", "S -3.17 -3.67 -1.56", "Mo -3.18 0.01 0.00", "S -1.57 -0.91 1.54", "S -1.57 -0.91 -1.54"], "well_within_the_opening": ["He -0.11 -2.05 0.00", "Mo 3.15 0.01 0.00", "S -3.17 1.86 1.56", "S -3.17 1.86 -1.56", "Re -0.04 0.30 0.00", "S 1.50 -0.92 1.48", "S 1.50 -0.92 -1.48", "Mo -1.57 2.82 0.00", "S 0.00 1.96 1.62", "S 0.00 1.96 -1.62", "Mo 1.57 2.80 0.00", "S 3.16 1.84 1.56", "S 3.16 1.84 -1.56", "Mo 0.01 -5.57 0.00", "Mo -1.72 -2.85 0.00", "S 0.00 -3.76 1.57", "S 0.00 -3.76 -1.57", "Mo 1.77 -2.90 0.00", "S 3.27 -3.73 1.62", "S 3.27 -3.73 -1.62", "S -3.23 -3.71 1.59", "S -3.23 -3.71 -1.59", "Mo -3.18 0.03 0.00", "S -1.57 -0.89 1.51", "S -1.56 -0.89 -1.51"], "top_of_the_path": ["He -0.13 -2.01 0.80", "Mo 3.16 0.01 0.03", "S -3.20 1.90 1.55", "S -3.17 1.85 -1.58", "Re -0.05 0.26 0.08", "S 1.57 -0.85 1.59", "S 1.47 -0.95 -1.38", "Mo -1.58 2.81 -0.01", "S -0.01 2.00 1.62", "S -0.01 1.90 -1.59", "Mo 1.58 2.79 -0.01", "S 3.17 1.86 1.56", "S 3.16 1.82 -1.56", "Mo 0.02 -5.60 0.01", "Mo -1.67 -2.82 0.10", "S 0.03 -3.94 1.69", "S -0.01 -3.68 -1.45", "Mo 1.73 -2.90 0.09", "S 3.29 -3.75 1.64", "S 3.21 -3.70 -1.56", "S -3.23 -3.71 1.63", "S -3.17 -3.67 -1.52", "Mo -3.20 0.05 0.01", "S -1.67 -0.76 1.62", "S -1.55 -0.92 -1.41"]}, "run_times": ["r²SCAN+rVV10 relaxations of the perfect sheet's unit in VASP, at eight lattice constants (3 atoms): 1,317 s on 8 vCPUs (AMD EPYC).", "r²SCAN+rVV10 relaxation in VASP, with any trials of other spin states, 5 runs (81 to 82 atoms): 1,605 to 11,794 s each on 32 vCPUs (AMD EPYC, Intel Xeon).", "a search for resting places and paths, by the learned potential PET-MAD-S 1.6 (82 atoms): 666 s on 8 vCPUs (AMD EPYC).", "r²SCAN+rVV10 relaxation of one image across its path, in VASP, 19 runs (82 atoms): 2,634 to 7,418 s each on 16 vCPUs (AMD EPYC, Intel Xeon).", "r²SCAN+rVV10 search for a saddle in VASP, with the guest's vibrations and any trials of other spin states there (82 atoms): 10,946 s on 32 vCPUs (AMD EPYC).", "single points in VASP, with no result as it passed its time limit: 54,004 s on 16 vCPUs (AMD EPYC).", "single points in VASP, with any trials of other spin states, by r²SCAN+rVV10, rev-vdW-DF2, RPBE+D3(0) (82 atoms): 13,046 s on 32 vCPUs (AMD EPYC).", "single points in VASP, with any trials of other spin states, by r²SCAN+rVV10, HSE06+D3(BJ), 4 runs (81 to 82 atoms): 8,076 to 13,360 s each on 32 vCPUs (AMD EPYC, Intel Xeon).", "single points in VASP, with any trials of other spin states, by r²SCAN+rVV10, HSE06+D3(BJ), 4 runs (1 atoms): 102 to 156 s each on 8 vCPUs (AMD EPYC, Intel Xeon).", "single points in VASP, with any trials of other spin states, by r²SCAN+rVV10, 3 runs (81 to 82 atoms): 3,703 to 45,147 s each on 16 vCPUs (AMD EPYC).", "single points in VASP, with any trials of other spin states, by r²SCAN+rVV10, rev-vdW-DF2, RPBE+D3(0), 3 runs (81 to 82 atoms): 24,919 to 27,543 s each on 16 vCPUs (AMD EPYC, Intel Xeon).", "single points in VASP, with any trials of other spin states, by r²SCAN+rVV10, rev-vdW-DF2, RPBE+D3(0) (1 atoms): 272 s on 8 vCPUs (AMD EPYC).", "single points in VASP, with any trials of other spin states, by r²SCAN+rVV10 (1 atoms): 49 s on 8 vCPUs (AMD EPYC)."]}